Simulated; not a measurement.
{"formula": "Bi3AlO6", "space_group": "Cmc2_1", "property": "Seebeck coefficient against doping and temperature", "of": {"carriers": "electrons"}, "method": {"name": "Boltzmann equation at a constant relaxation time, on r²SCAN's bands with spin–orbit coupling", "program": "The DFT code and BoltzTraP2 26.3.1", "known_error": "In our only tests with gaps over 1 eV in r²SCAN, on three oxides and TiCoSb, whose gaps reach 2.2 eV, it fell short of all 14 measured coefficients, typically by a third."}, "notes": ["BoltzTraP2 interpolated the bands from 227 k-points that symmetry leaves distinct, and misses further points near the edges by about 2 meV.", "Each mass is that of one parabolic band with as many electrons and the same conductivity or Seebeck coefficient.", "The values without an axis are for grains of all orientations side by side.", "While one sign of carrier conducts, the coefficient depends on how the relaxation time changes with energy, and not on its length. The second set of values has scattering in proportion to the density of states, which in doped crystals missed measurements by more, nearly always falling short, and sometimes had the wrong sign.", "The highest power factor is sought among the dopings of 10¹⁷ to 10²¹ per cm³ that give the coefficient the carriers' own sign, and leave the Fermi level within 0.5 eV of the gap.", "Doping only moves the Fermi level in the static crystal's bands, which is crude at 10²¹ per cm³. Phonon drag and polarons are left out, and whether the crystal can be so doped or so heated isn't calculated.", "The remaining notes are on the crystal's structure and ground state.", "With spin–orbit coupling a gap in r²SCAN is usually too narrow, so it needn't be nearer the real one than the gap without."], "structure": {"cell": {"a": 9.379, "b": 11.699, "c": 5.453}, "sites": [["Bi", "4a", 0, 0.1037, 0], ["Bi", "8b", 0.1919, 0.3851, -0.0128], ["Al", "4a", 0, 0.3031, 0.5456], ["O", "4a", 0, 0.2757, 0.2301], ["O", "4a", 0, 0.4387, 0.6906], ["O", "8b", 0.1574, 0.246, 0.6874], ["O", "8b", 0.1538, 0.028, 0.2507]], "relaxed_in": "r²SCAN", "starting_structure": "a calculated one from the Alexandria database"}, "values": {"net_doping_per_cm3": [1e+18, 1e+19, 1e+20, 1e+21], "seebeck_coefficient_microvolt_per_K": {"300 K": [-622, -424, -230, -58], "600 K": [-692, -493, -296, -107], "900 K": [-730, -532, -334, -141]}, "seebeck_coefficient_with_scattering_by_density_of_states_microvolt_per_K": {"300 K": [-567, -370, -182, -56], "600 K": [-664, -466, -272, -102], "900 K": [-712, -514, -317, -131]}, "seebeck_coefficient_by_axis_microvolt_per_K": {"a": {"300 K": [-614, -416, -219, -43], "600 K": [-683, -485, -288, -110], "900 K": [-736, -537, -340, -160]}, "b": {"300 K": [-613, -415, -222, -45], "600 K": [-675, -477, -279, -82], "900 K": [-706, -508, -309, -110]}, "c": {"300 K": [-671, -473, -277, -96], "600 K": [-735, -537, -338, -138], "900 K": [-760, -562, -363, -160]}}, "conductivity_over_relaxation_time_1e18_per_ohm_m_s": {"300 K": [0.017, 0.17, 1.6, 11], "600 K": [0.013, 0.13, 1.2, 9.8], "900 K": [0.011, 0.1, 1.0, 8.9]}, "conductivity_over_relaxation_time_by_axis_1e18_per_ohm_m_s": {"a": {"300 K": [0.017, 0.17, 1.6, 9.2], "600 K": [0.012, 0.12, 1.1, 8.3], "900 K": [0.0096, 0.096, 0.94, 8.1]}, "b": {"300 K": [0.026, 0.26, 2.4, 15], "600 K": [0.018, 0.18, 1.7, 12], "900 K": [0.013, 0.13, 1.3, 10]}, "c": {"300 K": [0.008, 0.08, 0.82, 9.1], "600 K": [0.0087, 0.087, 0.88, 9.0], "900 K": [0.0086, 0.086, 0.86, 8.5]}}, "fermi_level_above_the_conduction_band_bottom_eV": {"300 K": [-0.13, -0.07, 0.0, 0.1], "600 K": [-0.31, -0.19, -0.07, 0.09], "900 K": [-0.51, -0.33, -0.15, 0.07]}, "conductivity_mass_in_electron_masses": {"300 K": [1.6, 1.7, 1.7, 2.5], "600 K": [2.2, 2.2, 2.3, 2.9], "900 K": [2.7, 2.7, 2.7, 3.2]}, "seebeck_mass_in_electron_masses": {"300 K": [2.7, 2.7, 2.7, 2.0], "600 K": [2.3, 2.3, 2.3, 2.0], "900 K": [2.1, 2.1, 2.1, 1.9]}, "highest_power_factor_over_relaxation_time_1e10_W_per_m_K2_s": {"300 K": 9.5, "600 K": 15, "900 K": 19}, "doping_at_that_power_factor_per_cm3": {"300 K": 2e+20, "600 K": 4e+20, "900 K": 6e+20}, "seebeck_coefficient_at_that_power_factor_microvolt_per_K": {"300 K": -172, "600 K": -183, "900 K": -181}, "gap_of_these_bands_eV": 2.51}, "ground_state": {"method": "r²SCAN", "program": "dft", "energy_above_hull_meV_per_atom": 85, "magnetic_order": "none"}, "notes_on_the_results": {"notes": ["The bands have a gap of 2.51 eV, against a gap of 3.05 eV without spin–orbit coupling.", "Within 0.3 eV of their bottom, the conduction bands have minima at a point near k = (0.67, 0, 0.04) (2 valleys, in one spin–orbit branch), at a point near k = (0, 0.46, 0) (2 valleys, in one spin–orbit branch, 0.01 eV higher) and at the zone-boundary point k = (0, 0, 0.5) (one valley, in one spin–orbit branch, 0.22 eV higher). Here k is in the reciprocal axes of the conventional cell. Valleys with a barrier of under 15 meV between them count as one. Where the coupling parts the spins, a valley that is named for a point may lie beside it.", "The remaining notes are on the crystal's structure and ground state.", "Without spin–orbit coupling, a wide gap in r²SCAN of an oxide of Bi is typically within about 10% of the measured edge of absorption."]}, "run_times": {"this_property": ["r²SCAN+SOC single point with band energies, 3 runs (20 atoms, 32 k-points): from 33 s (bands at 33 k-points) to 2.7 min (bands at 182 k-points) on 16 vCPUs (AMD EPYC), summing to 4.1 min.", "BoltzTraP2, band interpolation and Boltzmann transport (20 atoms, 22 bands, 227 irreducible k-points): 7 s on 4 vCPUs (AMD EPYC).", "BoltzTraP2, band interpolation and search for valleys (20 atoms, 22 bands, 227 irreducible k-points): 3 s on 4 vCPUs (AMD EPYC).", "Together these used 66 vCPU-minutes."]}}